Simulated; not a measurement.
{"formula": "Ca2BrCl3", "space_group": "R-3m", "property": "relaxed structure and formation energy", "method": {"name": "r²SCAN+rVV10", "program": "dft", "known_error": "On layered crystals in our tests, it missed measured formation enthalpies by 0.08 eV per atom and volumes by 1.9% on average. Its competing phases and elements may have used any of our builds. Put on one zero, their energies agreed within 0.13 meV per atom in nine of ten, but about one magnetic run in fifty ended in another state."}, "notes": ["A learned potential took the relaxation's first steps, and DFT finished it. No distortion of lower symmetry was looked for, except any that an order of spins or orbitals brings, so the crystal may be unstable against one.", "The hull is built from a list of measured and predicted phases of these elements, in the same method. Most of those were relaxed by a learned potential and then loosely by DFT, which in a few left the potential's cell as it was.", "A label such as Ca1 counts that element's sites, in the structure's order.", "The formation energy is relative to fcc Ca, solid Br₂ and Cl₂ molecules.", "Our list of phases has no other structure of this formula, so none was compared.", "The gap of a halide in r²SCAN+rVV10 is typically 25 to 35% too narrow, by our tests."], "values": {"formation_energy_eV_per_atom": -2.657, "energy_above_hull_meV_per_atom": 24, "cohesive_energy_eV_per_atom": 4.3, "band_gap_eV": 5.29, "gap_is_direct": true, "least_direct_gap_eV": 5.29, "density_g_per_cm3": 2.57, "volume_Å3_per_atom": 28.71, "magnetic_order": "none", "dimensions_of_bonding": 2, "is_polar": false, "nearest_neighbours_Å": {"Ca–Cl": 2.74, "Ca–Br": 2.88}, "neighbours": {"Ca1": "6 Cl at 2.76 Å [CaCl₆ octahedron, angles 82 to 98°]", "Ca2": "4 Cl at 2.74 Å and 2 Br at 2.88 Å [CaCl₄Br₂ octahedron, angles 83 to 97°]", "Br": "3 Ca at 2.88 Å", "Cl": "3 Ca (2 at 2.74 and 1 at 2.76 Å)"}, "lowest_mixture_of_other_formulas": [{"formula": "CaCl2", "space_group": "Pbca", "share_of_atoms": 0.75, "formation_energy_eV_per_atom": -2.808, "structure_is_by_analogy": true}, {"formula": "CaBr2", "space_group": "R-3m", "share_of_atoms": 0.25, "formation_energy_eV_per_atom": -2.298, "structure_is_from": "Alexandria"}], "energy_above_that_mixture_meV_per_atom": 24}, "structure": {"cell": {"a": 8.262, "c": 17.484}, "sites": [["Ca", "3a", 0, 0, 0], ["Ca", "9e", 0.5, 0, 0], ["Br", "6c", 0, 0, 0.2406], ["Cl", "18h", 0.1652, 0.8348, 0.5888]], "relaxed_in": "r²SCAN+rVV10", "before_relaxation": {"source": "a calculated one from the Alexandria database", "space_group": "R-3m", "cell": {"a": 8.357, "c": 19.44}, "sites": [["Ca", "3a", 0, 0, 0], ["Ca", "9e", 0.5, 0, 0], ["Br", "6c", 0, 0, 0.2491], ["Cl", "18h", 0.1657, 0.8343, 0.5964]]}}, "notes_on_the_results": {"notes": ["Through its 6 Cl, Ca1 shares edges with 6 Ca. Through its 2 Br and 4 Cl, Ca2 shares edges with 6 Ca.", "The strongest bonds, judged by their lengths, form layers, and the shortest contact between those is Br–Cl at 3.73 Å.", "The CaCl₂ in the mixture lies 10 meV per atom below a measured form, which is in space group Pnnm (COD 1011280).", "The CaBr₂ in the mixture lies 7 meV per atom below a measured form, which is in space group Pnnm (COD 4031227).", "No moments survive from a start with parallel spins.", "The band gap is direct, at Γ."]}, "run_times": {"relaxation_and_ground_state": ["The learned potential PET-MAD, first guess at the structure, which DFT may not use (12 atoms): 19 s on 4 vCPUs (AMD EPYC).", "r²SCAN+rVV10 single point (12 atoms, 3×3×3 k-mesh, spin-polarised): 19 s on 4 vCPUs (Intel Xeon).", "r²SCAN+rVV10 relaxation (12 atoms, 3×3×3 k-mesh, 7 steps): 14 s on 4 vCPUs (Intel Xeon).", "r²SCAN+rVV10 relaxation (12 atoms, 5×5×5 k-mesh, 2 steps): 5 s on 16 vCPUs (AMD EPYC).", "r²SCAN+rVV10 single point with band energies (12 atoms, 3×3×3 k-mesh, bands at 42 k-points): 15 s on 16 vCPUs (Intel Xeon).", "r²SCAN+rVV10 single point with band energies (12 atoms, 3×3×3 k-mesh, bands at 3 k-points): 14 s on 4 vCPUs (Intel Xeon).", "Together these used 9.7 vCPU-minutes."]}}